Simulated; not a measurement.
{"material": "amorphous B₀.₇Sc₀.₃O₁.₅ on 4H-SiC", "family": "amorphous insulators on GaN and silicon carbide", "design": {"channel": "4H-SiC", "host": "B", "guest": "Sc", "share": 0.3, "nitrogen": 0}, "what": "one cell of amorphous B₀.₇Sc₀.₃O₁.₅", "formula": "Sc15B35O75", "method": "Quenched from the melt with the learned potential PET-MAD, which also gave the vibrations, and relaxed with its cell in r²SCAN (our DFT code). The gap with vibrations is from one snapshot, so its difference from the gap at rest is noisy. A gap is at Γ. It passes over one filled level for every 20 anions, and up to as many empty ones that are spread over fewer than ten atoms. The optical permittivity is from r²SCAN in VASP.", "check_against_measurements": {"summary": "Barriers for holes were compared with 18 photoemission values from three groups, mostly of simple oxides on GaN. A change of insulator within one group's values was 0.63 eV off, against 1.03 eV for predicting no change, but among the metal oxides alone it was hardly better than predicting no change. Barriers for electrons failed the same check (1.6 eV off, no better than no change), and oxynitrides, the interface's own dipole and the other properties are unchecked.", "properties": {"barrier for holes": {"bar": "missed, with an error in a change of 0.63 eV, where 0.5 was allowed and predicting no change gives 1.03", "least_change_taken_as_resolved": "0.65 eV"}}, "failed": {"barrier for electrons": "an error in a change of 1.63 eV, against a bar of 0.50 and 1.60 for predicting no change"}}, "known_limit": "Against 12 measured cases on GaN and SiC, ten of this method's conduction edges were within about 0.8 eV, as often high as low. MgO's was about 3 eV too low, and that of an oxide of Al and Ti 1.5 eV too high. So a change in the barrier for electrons between insulators was no better than predicting none.", "caveats": ["By our own rule, a cell is partly crystallised if its cations' strongest Bragg peak is over half a perfect crystal's. Glassy ones have 0.15 to 0.4 of it, and some lie between.", "The hybrid's gaps of these glasses can miss those of real films by about 2 eV either way. Silica's is 9.9 eV against a measured 8.9 (Afanas'ev and Stesmans, 2000), and MgO's barriers on GaN are 2.3 eV for holes and 0.1 for electrons, against a measured 1.2 and 2.8 (Supardan and colleagues, 2019)."], "quench_ps": 14.4, "partly_crystallised": false, "density_g_cm3": 2.329, "optical_permittivity_zz": 2.561, "gap_ev": {"r2scan": 4.972, "hse06": 6.322, "dielectric_dependent_pbe0": 8.419, "dielectric_dependent_pbe0_with_vibrations": 8.202}, "cations": {"B": {"anions_around": 3.029, "median_bond_angstrom": 1.375}, "Sc": {"anions_around": 6.067, "median_bond_angstrom": 2.124}}, "largest_force_left_ev_angstrom": 0.73, "structure_from_learned_potential": {"lattice_angstrom": [[11.798, 0.0, 0.0], [0.0, 11.798, 0.0], [0.0, 0.0, 11.798]], "sites_fractional": [["B", 0.2865, 0.6537, 0.6962], ["O", 0.0529, 0.3666, 0.6338], ["O", 0.0423, 0.0986, 0.455], ["O", 0.7446, 0.4924, 0.7612], ["B", 0.1819, 0.9755, 0.1692], ["B", 0.1197, 0.1535, 0.39], ["O", 0.0765, 0.9419, 0.1926], ["Sc", 0.6421, 0.0152, 0.2337], ["B", 0.134, 0.7941, 0.6565], ["B", 0.3828, 0.8146, 0.4623], ["Sc", 0.3329, 0.987, 0.6861], ["O", 0.6448, 0.8489, 0.2953], ["O", 0.7755, 0.1995, 0.4376], ["O", 0.3974, 0.1762, 0.6357], ["O", 0.433, 0.9107, 0.9966], ["B", 0.1645, 0.4314, 0.9241], ["B", 0.3858, 0.9248, 0.8946], ["O", 0.1093, 0.4013, 0.8243], ["B", 0.9314, 0.7303, 0.0742], ["B", 0.6727, 0.2153, 0.3767], ["O", 0.8602, 0.6709, 0.0038], ["Sc", 0.3322, 0.1744, 0.2434], ["O", 0.2356, 0.4423, 0.6721], ["O", 0.0721, 0.5706, 0.5306], ["O", 0.3728, 0.6483, 0.7754], ["O", 0.3048, 0.4485, 0.4756], ["O", 0.2818, 0.4117, 0.9284], ["Sc", 0.9161, 0.0112, 0.1156], ["O", 0.5519, 0.6627, 0.0254], ["O", 0.2066, 0.0831, 0.123], ["Sc", 0.4241, 0.6735, 0.132], ["O", 0.8592, 0.8145, 0.8677], ["O", 0.8797, 0.0218, 0.5745], ["B", 0.2802, 0.4967, 0.5783], ["O", 0.883, 0.2938, 0.5742], ["O", 0.6995, 0.6927, 0.8875], ["O", 0.5363, 0.6728, 0.2703], ["O", 0.966, 0.9505, 0.7704], ["O", 0.1681, 0.903, 0.6606], ["B", 0.7191, 0.1163, 0.0134], ["Sc", 0.6629, 0.6317, 0.7139], ["O", 0.9032, 0.4919, 0.3831], ["O", 0.5659, 0.4832, 0.2567], ["Sc", 0.4622, 0.0839, 0.0021], ["B", 0.6346, 0.6137, 0.5144], ["B", 0.4596, 0.3196, 0.1015], ["Sc", 0.0341, 0.4287, 0.4532], ["B", 0.6308, 0.2473, 0.8946], ["B", 0.4317, 0.7476, 0.7765], ["Sc", 0.773, 0.7896, 0.4073], ["O", 0.0285, 0.6845, 0.1187], ["O", 0.5377, 0.7561, 0.7342], ["O", 0.3108, 0.571, 0.05], ["O", 0.8086, 0.0471, 0.2434], ["O", 0.5865, 0.5309, 0.8763], ["O", 0.3721, 0.8443, 0.8097], ["B", 0.2878, 0.1863, 0.601], ["O", 0.2141, 0.1103, 0.3453], ["O", 0.6509, 0.3268, 0.3501], ["B", 0.3434, 0.4683, 0.007], ["B", 0.8717, 0.8922, 0.781], ["O", 0.7145, 0.9303, 0.5151], ["O", 0.1104, 0.4736, 0.0142], ["O", 0.9009, 0.8351, 0.1144], ["O", 0.542, 0.3012, 0.1831], ["B", 0.7929, 0.9519, 0.5994], ["B", 0.8885, 0.6039, 0.3851], ["O", 0.9011, 0.6674, 0.4895], ["B", 0.5861, 0.3696, 0.2655], ["B", 0.3112, 0.3348, 0.4485], ["O", 0.3853, 0.8627, 0.5674], ["O", 0.3544, 0.0316, 0.8605], ["O", 0.9051, 0.8855, 0.376], ["O", 0.1206, 0.7071, 0.332], ["Sc", 0.553, 0.1584, 0.6932], ["O", 0.4351, 0.0327, 0.2019], ["Sc", 0.0429, 0.0393, 0.6487], ["O", 0.6245, 0.3411, 0.8284], ["B", 0.1224, 0.1686, 0.1345], ["B", 0.6126, 0.6271, 0.9398], ["O", 0.5237, 0.998, 0.6771], ["Sc", 0.8855, 0.0499, 0.4035], ["Sc", 0.9984, 0.7955, 0.2632], ["O", 0.4415, 0.4231, 0.0554], ["O", 0.2142, 0.1079, 0.6425], ["B", 0.806, 0.7292, 0.9209], ["O", 0.1746, 0.2693, 0.1766], ["B", 0.3871, 0.9278, 0.1976], ["B", 0.7823, 0.2362, 0.5533], ["O", 0.6817, 0.716, 0.5555], ["B", 0.9729, 0.2773, 0.6494], ["O", 0.0145, 0.1538, 0.1189], ["B", 0.6614, 0.4515, 0.8241], ["O", 0.552, 0.1642, 0.8689], ["O", 0.9939, 0.1878, 0.7107], ["O", 0.7111, 0.2287, 0.9739], ["O", 0.1193, 0.4435, 0.2742], ["B", 0.5898, 0.5798, 0.3123], ["O", 0.3961, 0.2259, 0.0775], ["O", 0.7805, 0.8959, 0.7016], ["B", 0.2349, 0.7142, 0.3276], ["O", 0.8602, 0.6758, 0.2994], ["O", 0.811, 0.0549, 0.9968], ["O", 0.4536, 0.8331, 0.2163], ["O", 0.6614, 0.5945, 0.4016], ["Sc", 0.1503, 0.5678, 0.1461], ["O", 0.4942, 0.8093, 0.4201], ["O", 0.1906, 0.7111, 0.7175], ["O", 0.5839, 0.5471, 0.5879], ["B", 0.1262, 0.3308, 0.2654], ["O", 0.2538, 0.2629, 0.5218], ["O", 0.3093, 0.6068, 0.5914], ["B", 0.5372, 0.7955, 0.3035], ["O", 0.6238, 0.0733, 0.0703], ["O", 0.0855, 0.2699, 0.3596], ["O", 0.3576, 0.2999, 0.3511], ["O", 0.2892, 0.7815, 0.4076], ["B", 0.135, 0.4028, 0.713], ["O", 0.2874, 0.6559, 0.2421], ["Sc", 0.5659, 0.8638, 0.5931], ["B", 0.0096, 0.6651, 0.5409], ["O", 0.6961, 0.2138, 0.6218], ["O", 0.607, 0.128, 0.3492], ["O", 0.0378, 0.7636, 0.5962], ["O", 0.2738, 0.9048, 0.1845]]}, "structure_after_r2scan": {"lattice_angstrom": [[11.533, -0.06, 0.451], [-0.06, 11.933, 0.089], [0.451, 0.089, 11.687]], "sites_fractional": [["B", 0.3138, 0.6559, 0.6933], ["O", 0.0356, 0.3707, 0.6409], ["O", 0.0576, 0.1075, 0.4907], ["O", 0.7937, 0.537, 0.7538], ["B", 0.18, 0.9632, 0.1394], ["B", 0.1364, 0.1658, 0.4221], ["O", 0.0762, 0.9106, 0.1437], ["Sc", 0.6333, 0.0338, 0.2159], ["B", 0.1383, 0.7844, 0.6809], ["B", 0.358, 0.7931, 0.4582], ["Sc", 0.3285, 0.9663, 0.675], ["O", 0.6192, 0.8749, 0.2826], ["O", 0.7743, 0.2205, 0.4155], ["O", 0.396, 0.2314, 0.646], ["O", 0.4832, 0.9531, 0.9688], ["B", 0.1373, 0.4187, 0.9305], ["B", 0.4351, 0.9499, 0.8698], ["O", 0.0871, 0.3861, 0.8325], ["B", 0.8788, 0.7227, 0.1077], ["B", 0.6742, 0.2372, 0.3521], ["O", 0.8014, 0.6829, 0.0341], ["Sc", 0.3394, 0.1669, 0.2422], ["O", 0.2218, 0.4393, 0.6782], ["O", 0.066, 0.5778, 0.5317], ["O", 0.4087, 0.6662, 0.7566], ["O", 0.3038, 0.4383, 0.4795], ["O", 0.2588, 0.414, 0.9341], ["Sc", 0.9113, 0.9875, 0.1623], ["O", 0.5235, 0.6433, 0.9956], ["O", 0.189, 0.0811, 0.1335], ["Sc", 0.4331, 0.6146, 0.1419], ["O", 0.8622, 0.8045, 0.8808], ["O", 0.891, 0.0092, 0.579], ["B", 0.2819, 0.4877, 0.5837], ["O", 0.8807, 0.2935, 0.5611], ["O", 0.6892, 0.696, 0.8742], ["O", 0.5685, 0.683, 0.2547], ["O", 0.9534, 0.9597, 0.7876], ["O", 0.1614, 0.896, 0.6774], ["B", 0.7339, 0.1174, 0.008], ["Sc", 0.7298, 0.6743, 0.6844], ["O", 0.8697, 0.5085, 0.431], ["O", 0.5554, 0.4971, 0.2315], ["Sc", 0.4819, 0.1235, 0.9648], ["B", 0.6221, 0.6186, 0.5048], ["B", 0.4478, 0.3311, 0.0944], ["Sc", 0.0089, 0.4346, 0.4683], ["B", 0.6979, 0.2519, 0.8579], ["B", 0.465, 0.7667, 0.7589], ["Sc", 0.7709, 0.8375, 0.3566], ["O", 0.9787, 0.6689, 0.1284], ["O", 0.569, 0.7877, 0.7016], ["O", 0.2703, 0.5671, 0.0679], ["O", 0.7878, 0.0149, 0.2879], ["O", 0.6353, 0.5021, 0.8968], ["O", 0.4016, 0.857, 0.8087], ["B", 0.2936, 0.1959, 0.6117], ["O", 0.2172, 0.1137, 0.352], ["O", 0.6581, 0.3472, 0.3157], ["B", 0.309, 0.4712, 0.0165], ["B", 0.8767, 0.8786, 0.788], ["O", 0.7304, 0.9223, 0.5154], ["O", 0.0722, 0.4518, 0.0228], ["O", 0.8573, 0.8188, 0.1704], ["O", 0.5396, 0.3173, 0.1607], ["B", 0.8078, 0.9301, 0.5983], ["B", 0.8719, 0.6196, 0.4427], ["O", 0.8828, 0.6664, 0.5548], ["B", 0.5838, 0.385, 0.2397], ["B", 0.3081, 0.329, 0.445], ["O", 0.3663, 0.8316, 0.5671], ["O", 0.4066, 0.0521, 0.819], ["O", 0.9487, 0.9071, 0.3561], ["O", 0.146, 0.674, 0.2773], ["Sc", 0.5359, 0.1557, 0.6778], ["O", 0.4355, 0.0191, 0.2055], ["Sc", 0.0433, 0.046, 0.6633], ["O", 0.7396, 0.3513, 0.8154], ["B", 0.1066, 0.1483, 0.1938], ["B", 0.6118, 0.6101, 0.9266], ["O", 0.4956, 0.0102, 0.605], ["Sc", 0.9089, 0.061, 0.4073], ["Sc", 0.0166, 0.7808, 0.2645], ["O", 0.4121, 0.4356, 0.0635], ["O", 0.2304, 0.1049, 0.6569], ["B", 0.7842, 0.7296, 0.9297], ["O", 0.1492, 0.2597, 0.1931], ["B", 0.3895, 0.9171, 0.1777], ["B", 0.7741, 0.2466, 0.5337], ["O", 0.665, 0.7268, 0.482], ["B", 0.9567, 0.2779, 0.649], ["O", 0.0016, 0.116, 0.2398], ["B", 0.7257, 0.4658, 0.8184], ["O", 0.5881, 0.2069, 0.8414], ["O", 0.9721, 0.1903, 0.713], ["O", 0.7706, 0.1881, 0.9199], ["O", 0.0819, 0.4355, 0.2806], ["B", 0.5714, 0.5822, 0.31], ["O", 0.3907, 0.2348, 0.0696], ["O", 0.8031, 0.8587, 0.6956], ["B", 0.2509, 0.6786, 0.3272], ["O", 0.8745, 0.695, 0.3545], ["O", 0.8036, 0.0443, 0.0575], ["O", 0.4443, 0.8168, 0.1938], ["O", 0.5827, 0.5545, 0.4185], ["Sc", 0.1021, 0.5526, 0.1467], ["O", 0.466, 0.8009, 0.3988], ["O", 0.2127, 0.7083, 0.7244], ["O", 0.6257, 0.5748, 0.6095], ["B", 0.1084, 0.3259, 0.2836], ["O", 0.2498, 0.2481, 0.5183], ["O", 0.3277, 0.5909, 0.5972], ["B", 0.5247, 0.7965, 0.2819], ["O", 0.621, 0.1196, 0.0571], ["O", 0.0925, 0.2778, 0.3921], ["O", 0.3548, 0.2999, 0.341], ["O", 0.2585, 0.7582, 0.414], ["B", 0.1176, 0.3979, 0.7194], ["O", 0.3387, 0.6138, 0.2905], ["Sc", 0.5562, 0.8636, 0.5438], ["B", 0.0009, 0.6594, 0.5808], ["O", 0.6834, 0.221, 0.6048], ["O", 0.6032, 0.1542, 0.3264], ["O", 0.0329, 0.7459, 0.647], ["O", 0.2788, 0.9029, 0.1423]]}, "run_times": ["r²SCAN and HSE06 on the channel's crystal in our DFT code (8 atoms): 8 s on 16 vCPUs (Intel Xeon).", "melt, quench and vibrations of the glass with PET-MAD, 6 runs (125 atoms): 2,438 to 2,941 s each on 4 vCPUs (AMD EPYC).", "r²SCAN relaxation of the glass in our DFT code, 6 runs (125 atoms): 363 to 1,267 s each on 16 vCPUs (AMD EPYC, Intel Xeon).", "levels of the glass in our DFT code, once with HSE06 and twice with dielectric-dependent PBE0, 6 runs (125 atoms): 294 to 540 s each on 16 vCPUs (AMD EPYC).", "melt and quench of the insulator on the channel with PET-MAD, 10 runs (295 atoms): 1,328 to 2,166 s each on 16 vCPUs (AMD EPYC).", "r²SCAN relaxation of the stack in our DFT code, 10 runs (391 atoms): 199 to 843 s each on 16 vCPUs (Intel Xeon)."]}